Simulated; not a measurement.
{"series": "XPS lines: interstitial H in a stack of SiO₂ on Si(110), by its depth at interface 2, Si(110) under SiO₂", "what_changes": "its depth. The atom with the hole differs too, as each member says", "about": "These values are gathered from the members' own records, and the series may have further members that aren't given here. A pair of members is compared in the methods that have both. The methods disagree on it if two put it in opposite orders, each by more than any stated margin, and it's otherwise too close to tell if one is within that margin. Signs are counted likewise. A percentage is null where the mean size is within the margin. Agreement between methods doesn't show that they're right.", "quantities": [{"quantity": "the change that the defect makes in an atom's O 1s binding energy, in eV, with the defect in charge +1", "methods_and_checks": ["XPS binding energies by ΔSCF in VASP 6.6.1, with plane waves to 420 eV and PAW potentials, in the screened hybrid HSE06, the meta-GGA r²SCAN and the GGA PBEsol, each self-consistent. A binding energy is the total energy with one core electron taken from one atom, less the ground state's, with the atoms held. The valence electrons relax about the hole. The hole is spherical and has no spin, and the other core electrons are frozen, so there are no multiplets, spin–orbit splittings, satellites or widths. The structures were relaxed beforehand in our DFT code's HSE06. The runs have the one k-point (¼, ¼, ¼). The electron leaves the cell, and the hole's periodic images are removed by this study's own solution of Komsa and Pasquarello's model, with the layers' calculated optical permittivities. That leaves a lone hole at its nearest interface, with the thick layer on each side going on for ever, and with any layer of under 8.5 Å between them as it is. No layer has free carriers. The defect has the lowest form that a search found near its site, from starts that were built by rule or proposed by learned potentials. It's named as it was built, and its bonds show what it became. Only a few of the added and near atoms have a hole. Most near ones were picked for a bond to an added atom or for the largest change of their potential in our DFT code, so they aren't typical. Each charge has the spin that a search for lower electronic states found in our DFT code, and keeps it with the hole. Of the charges that stayed at the defect, those given are up to three that HSE06 has lowest as the Fermi level crosses the gap of Si, with the one at its top, and the neutral one of a bare O vacancy. None under −4 was tried, and those over +4 only for some impurities and added protons. The defect's own images are removed by that model too, with static permittivities, and its cell is lined up with the clean stack at the far atoms. Each binding energy is calculated as a difference from the same line in a gas, and put on an absolute scale by the measured O 1s at 539.9 eV in H₂O (as given in Huang, J. Chem. Theory Comput., 20, 7990, 2024). A shift uses no measured value. The valence edge of Si is its bulk's, at the layer's middle in the clean stack, in each functional's own bands, and a crystal's includes spin–orbit coupling. Its distance from this cell's last filled level is our DFT code's, with r²SCAN's for PBEsol. A measurement from the Fermi level is higher by that level's height over the edge. Against measurements, this study's HSE06 values (r²SCAN's at metals) were off on average by 0.32 eV (28.4%) in 55 shifts of atoms at interfaces or defects (with the right sign in 50 of the 51 of 0.3 eV or more), 0.33 eV (12.1%) in 16 shifts between layers (with the right sign in 16 of the 16 of 0.3 eV or more) and 0.42 eV (42% of a typical shift of 1 eV) in 38 lines counted from another element's or from a metal's Fermi level. Our marks are 25% with nine right signs in ten for each of the first two groups, and 0.5 eV for the third. By those, the first misses. Without GeO₂'s values, whose miss led us to change Ge's PAW file, the first group was 0.29 eV (26.6%) off, and the first misses. 49 more measured values have no calculated one. A measured peak's assignment to a bonding is itself often inferred, and some were measured on another shell, as Ga's and Ge's 3d. Of the shifts in the first two groups, O's 12 were 0.50 eV (32.1%) off. As a test of the frozen core, HSE06's shifts between gas molecules were set against all-electron ΔSCF in PySCF: O 1s was, on average over 15 shifts, 0.02 eV (1%) off. Each value is one atom's, in one small model, and atoms of one bonding differ by a few tenths of an eV in a glass. The core is frozen but for the hole."], "members": [{"member": "interstitial H, 4.3 Å into the amorphous SiO₂ from interface 2: O211, bonded to the added H, with bonds to two Si and one H", "HSE06": 3.91, "r²SCAN": 3.85, "PBEsol": 3.6}, {"member": "interstitial H, 3.0 Å into the amorphous SiO₂ from interface 2: O199, bonded to the added H, with bonds to two Si and one H", "HSE06": 3.63, "r²SCAN": 3.58, "PBEsol": 3.37}, {"member": "interstitial H, 1.3 Å into the amorphous SiO₂ from interface 2: O198, bonded to the added H, with bonds to two Si and one H", "HSE06": 3.19, "r²SCAN": 3.1, "PBEsol": 2.86}, {"member": "interstitial H, 1.2 Å into the amorphous SiO₂ from interface 2: O231, bonded to the added H, with bonds to two Si and one H", "HSE06": 3.46, "r²SCAN": 3.36, "PBEsol": 3.11}, {"member": "interstitial H, 1.2 Å into the Si from interface 2: O198, 2.5 Å from the defect's centre, with bonds to two Si", "note": "With the defect in charge +1, 11 bonds beyond the defect's own atoms have formed or broken, so the changes include a rearrangement of the stack."}, {"member": "interstitial H, 1.4 Å into the Si from interface 2: O231, 2.5 Å from the defect's centre, with bonds to two Si", "HSE06": 0.73, "r²SCAN": 0.68, "PBEsol": 0.6}]}, {"quantity": "the change that the defect makes in an atom's Si 2p binding energy, in eV, with the defect in charge +1", "methods_and_checks": ["XPS binding energies by ΔSCF in VASP 6.6.1, with plane waves to 420 eV and PAW potentials, in the screened hybrid HSE06, the meta-GGA r²SCAN and the GGA PBEsol, each self-consistent. A binding energy is the total energy with one core electron taken from one atom, less the ground state's, with the atoms held. The valence electrons relax about the hole. The hole is spherical and has no spin, and the other core electrons are frozen, so there are no multiplets, spin–orbit splittings, satellites or widths. The structures were relaxed beforehand in our DFT code's HSE06. The runs have the one k-point (¼, ¼, ¼). The electron leaves the cell, and the hole's periodic images are removed by this study's own solution of Komsa and Pasquarello's model, with the layers' calculated optical permittivities. That leaves a lone hole at its nearest interface, with the thick layer on each side going on for ever, and with any layer of under 8.5 Å between them as it is. No layer has free carriers. The defect has the lowest form that a search found near its site, from starts that were built by rule or proposed by learned potentials. It's named as it was built, and its bonds show what it became. Only a few of the added and near atoms have a hole. Most near ones were picked for a bond to an added atom or for the largest change of their potential in our DFT code, so they aren't typical. Each charge has the spin that a search for lower electronic states found in our DFT code, and keeps it with the hole. Of the charges that stayed at the defect, those given are up to three that HSE06 has lowest as the Fermi level crosses the gap of Si, with the one at its top, and the neutral one of a bare O vacancy. None under −4 was tried, and those over +4 only for some impurities and added protons. The defect's own images are removed by that model too, with static permittivities, and its cell is lined up with the clean stack at the far atoms. Each binding energy is calculated as a difference from the same line in a gas, and put on an absolute scale by the measured Si 2p at 107.3 eV in SiH₄ (as given in Ozaki, arXiv:1607.05544, 2016). A shift uses no measured value. The valence edge of Si is its bulk's, at the layer's middle in the clean stack, in each functional's own bands, and a crystal's includes spin–orbit coupling. Its distance from this cell's last filled level is our DFT code's, with r²SCAN's for PBEsol. A measurement from the Fermi level is higher by that level's height over the edge. Against measurements, this study's HSE06 values (r²SCAN's at metals) were off on average by 0.32 eV (28.4%) in 55 shifts of atoms at interfaces or defects (with the right sign in 50 of the 51 of 0.3 eV or more), 0.33 eV (12.1%) in 16 shifts between layers (with the right sign in 16 of the 16 of 0.3 eV or more) and 0.42 eV (42% of a typical shift of 1 eV) in 38 lines counted from another element's or from a metal's Fermi level. Our marks are 25% with nine right signs in ten for each of the first two groups, and 0.5 eV for the third. By those, the first misses. Without GeO₂'s values, whose miss led us to change Ge's PAW file, the first group was 0.29 eV (26.6%) off, and the first misses. 49 more measured values have no calculated one. A measured peak's assignment to a bonding is itself often inferred, and some were measured on another shell, as Ga's and Ge's 3d. Of the shifts in the first two groups, Si's 36 were 0.20 eV (10.8%) off. As a test of the frozen core, HSE06's shifts between gas molecules were set against all-electron ΔSCF in PySCF: Si 2p was, on average over 5 shifts, 0.26 eV (12%) too large. Each value is one atom's, in one small model, and atoms of one bonding differ by a few tenths of an eV in a glass. The core is frozen but for the hole."], "members": [{"member": "interstitial H, 4.3 Å into the amorphous SiO₂ from interface 2: Si151, 2.3 Å from the defect's centre, with bonds to four O", "HSE06": 1.59, "r²SCAN": 1.55, "PBEsol": 1.44}, {"member": "interstitial H, 3.0 Å into the amorphous SiO₂ from interface 2: Si143, 2.4 Å from the defect's centre, with bonds to four O", "HSE06": 1.53, "r²SCAN": 1.48, "PBEsol": 1.37}, {"member": "interstitial H, 1.3 Å into the amorphous SiO₂ from interface 2: Si10, 2.5 Å from the defect's centre, with bonds to three Si and one O", "HSE06": 0.86, "r²SCAN": 0.71, "PBEsol": 0.61}, {"member": "interstitial H, 1.3 Å into the amorphous SiO₂ from interface 2: Si153, 2.3 Å from the defect's centre, with bonds to four O", "r²SCAN": 1.26, "PBEsol": 1.16}, {"member": "interstitial H, 1.2 Å into the amorphous SiO₂ from interface 2: Si145, 2.3 Å from the defect's centre, with bonds to four O", "HSE06": 1.42, "r²SCAN": 1.37, "PBEsol": 1.26}, {"member": "interstitial H, 1.2 Å into the amorphous SiO₂ from interface 2: Si5, 2.5 Å from the defect's centre, with bonds to three Si and one O", "HSE06": 0.89, "r²SCAN": 0.77, "PBEsol": 0.68}, {"member": "interstitial H, 1.2 Å into the Si from interface 2: Si10, bonded to the added H, with bonds to two Si, one H and one O", "note": "With the defect in charge +1, 11 bonds beyond the defect's own atoms have formed or broken, so the changes include a rearrangement of the stack."}, {"member": "interstitial H, 1.4 Å into the Si from interface 2: Si32, 3.3 Å from the defect's centre, with bonds to four Si", "HSE06": 0.47, "r²SCAN": 0.45, "PBEsol": 0.39}, {"member": "interstitial H, 1.4 Å into the Si from interface 2: Si5, bonded to the added H, with bonds to two Si, one H and one O", "HSE06": 1.03}, {"member": "interstitial H, 7.6 Å into the Si from interface 2: Si45, bonded to the added H, with bonds to three Si and one H", "HSE06": 1.13}, {"member": "interstitial H, 7.6 Å into the Si from interface 2: Si48, 3.0 Å from the defect's centre, with bonds to four Si", "HSE06": 0.41, "r²SCAN": 0.39, "PBEsol": 0.34}, {"member": "interstitial H, 7.6 Å into the Si from interface 2: Si56, bonded to the added H, with bonds to three Si and one H", "HSE06": 1.15}]}, {"quantity": "the change that the defect makes in an atom's O 1s binding energy, in eV, with the defect in charge −1", "methods_and_checks": ["XPS binding energies by ΔSCF in VASP 6.6.1, with plane waves to 420 eV and PAW potentials, in the screened hybrid HSE06, the meta-GGA r²SCAN and the GGA PBEsol, each self-consistent. A binding energy is the total energy with one core electron taken from one atom, less the ground state's, with the atoms held. The valence electrons relax about the hole. The hole is spherical and has no spin, and the other core electrons are frozen, so there are no multiplets, spin–orbit splittings, satellites or widths. The structures were relaxed beforehand in our DFT code's HSE06. The runs have the one k-point (¼, ¼, ¼). The electron leaves the cell, and the hole's periodic images are removed by this study's own solution of Komsa and Pasquarello's model, with the layers' calculated optical permittivities. That leaves a lone hole at its nearest interface, with the thick layer on each side going on for ever, and with any layer of under 8.5 Å between them as it is. No layer has free carriers. The defect has the lowest form that a search found near its site, from starts that were built by rule or proposed by learned potentials. It's named as it was built, and its bonds show what it became. Only a few of the added and near atoms have a hole. Most near ones were picked for a bond to an added atom or for the largest change of their potential in our DFT code, so they aren't typical. Each charge has the spin that a search for lower electronic states found in our DFT code, and keeps it with the hole. Of the charges that stayed at the defect, those given are up to three that HSE06 has lowest as the Fermi level crosses the gap of Si, with the one at its top, and the neutral one of a bare O vacancy. None under −4 was tried, and those over +4 only for some impurities and added protons. The defect's own images are removed by that model too, with static permittivities, and its cell is lined up with the clean stack at the far atoms. Each binding energy is calculated as a difference from the same line in a gas, and put on an absolute scale by the measured O 1s at 539.9 eV in H₂O (as given in Huang, J. Chem. Theory Comput., 20, 7990, 2024). A shift uses no measured value. The valence edge of Si is its bulk's, at the layer's middle in the clean stack, in each functional's own bands, and a crystal's includes spin–orbit coupling. Its distance from this cell's last filled level is our DFT code's, with r²SCAN's for PBEsol. A measurement from the Fermi level is higher by that level's height over the edge. Against measurements, this study's HSE06 values (r²SCAN's at metals) were off on average by 0.32 eV (28.4%) in 55 shifts of atoms at interfaces or defects (with the right sign in 50 of the 51 of 0.3 eV or more), 0.33 eV (12.1%) in 16 shifts between layers (with the right sign in 16 of the 16 of 0.3 eV or more) and 0.42 eV (42% of a typical shift of 1 eV) in 38 lines counted from another element's or from a metal's Fermi level. Our marks are 25% with nine right signs in ten for each of the first two groups, and 0.5 eV for the third. By those, the first misses. Without GeO₂'s values, whose miss led us to change Ge's PAW file, the first group was 0.29 eV (26.6%) off, and the first misses. 49 more measured values have no calculated one. A measured peak's assignment to a bonding is itself often inferred, and some were measured on another shell, as Ga's and Ge's 3d. Of the shifts in the first two groups, O's 12 were 0.50 eV (32.1%) off. As a test of the frozen core, HSE06's shifts between gas molecules were set against all-electron ΔSCF in PySCF: O 1s was, on average over 15 shifts, 0.02 eV (1%) off. Each value is one atom's, in one small model, and atoms of one bonding differ by a few tenths of an eV in a glass. The core is frozen but for the hole."], "members": [{"member": "interstitial H, 0.1 Å into the Si from interface 2: O231, 2.3 Å from the defect's centre, with bonds to two Si", "HSE06": -1.31, "r²SCAN": -1.26, "PBEsol": -1.12}, {"member": "interstitial H, 0.1 Å into the Si from interface 2: O198, 2.3 Å from the defect's centre, with bonds to two Si", "HSE06": -1.34, "r²SCAN": -1.28, "PBEsol": -1.14}, {"member": "interstitial H, 4.5 Å into the Si from interface 2: O231, 5.7 Å from the defect's centre, with bonds to two Si", "HSE06": -0.31, "r²SCAN": -0.3, "PBEsol": -0.27}], "agreement": {"margin": 0.1, "all methods": {"on_each_member's_sign": {"agree": 3, "disagree": 0}, "on_each_pair's_order": {"agree": 2, "disagree": 0, "too_close_to_tell": 1}}, "r²SCAN against HSE06": {"on_each_member's_sign": {"agree": 3, "disagree": 0}, "on_each_pair's_order": {"agree": 2, "disagree": 0, "too_close_to_tell": 1}, "mean_difference": 0.04, "mean_absolute_difference_as_percent_of_the_mean_size": 4.1, "mean_absolute_difference_in_changes_between_members_as_percent_of_their_mean_size": 4.9}, "PBEsol against HSE06": {"on_each_member's_sign": {"agree": 3, "disagree": 0}, "on_each_pair's_order": {"agree": 2, "disagree": 0, "too_close_to_tell": 1}, "mean_difference": 0.143, "mean_absolute_difference_as_percent_of_the_mean_size": 14.5, "mean_absolute_difference_in_changes_between_members_as_percent_of_their_mean_size": 15.5}}}, {"quantity": "the change that the defect makes in an atom's Si 2p binding energy, in eV, with the defect in charge −1", "methods_and_checks": ["XPS binding energies by ΔSCF in VASP 6.6.1, with plane waves to 420 eV and PAW potentials, in the screened hybrid HSE06, the meta-GGA r²SCAN and the GGA PBEsol, each self-consistent. A binding energy is the total energy with one core electron taken from one atom, less the ground state's, with the atoms held. The valence electrons relax about the hole. The hole is spherical and has no spin, and the other core electrons are frozen, so there are no multiplets, spin–orbit splittings, satellites or widths. The structures were relaxed beforehand in our DFT code's HSE06. The runs have the one k-point (¼, ¼, ¼). The electron leaves the cell, and the hole's periodic images are removed by this study's own solution of Komsa and Pasquarello's model, with the layers' calculated optical permittivities. That leaves a lone hole at its nearest interface, with the thick layer on each side going on for ever, and with any layer of under 8.5 Å between them as it is. No layer has free carriers. The defect has the lowest form that a search found near its site, from starts that were built by rule or proposed by learned potentials. It's named as it was built, and its bonds show what it became. Only a few of the added and near atoms have a hole. Most near ones were picked for a bond to an added atom or for the largest change of their potential in our DFT code, so they aren't typical. Each charge has the spin that a search for lower electronic states found in our DFT code, and keeps it with the hole. Of the charges that stayed at the defect, those given are up to three that HSE06 has lowest as the Fermi level crosses the gap of Si, with the one at its top, and the neutral one of a bare O vacancy. None under −4 was tried, and those over +4 only for some impurities and added protons. The defect's own images are removed by that model too, with static permittivities, and its cell is lined up with the clean stack at the far atoms. Each binding energy is calculated as a difference from the same line in a gas, and put on an absolute scale by the measured Si 2p at 107.3 eV in SiH₄ (as given in Ozaki, arXiv:1607.05544, 2016). A shift uses no measured value. The valence edge of Si is its bulk's, at the layer's middle in the clean stack, in each functional's own bands, and a crystal's includes spin–orbit coupling. Its distance from this cell's last filled level is our DFT code's, with r²SCAN's for PBEsol. A measurement from the Fermi level is higher by that level's height over the edge. Against measurements, this study's HSE06 values (r²SCAN's at metals) were off on average by 0.32 eV (28.4%) in 55 shifts of atoms at interfaces or defects (with the right sign in 50 of the 51 of 0.3 eV or more), 0.33 eV (12.1%) in 16 shifts between layers (with the right sign in 16 of the 16 of 0.3 eV or more) and 0.42 eV (42% of a typical shift of 1 eV) in 38 lines counted from another element's or from a metal's Fermi level. Our marks are 25% with nine right signs in ten for each of the first two groups, and 0.5 eV for the third. By those, the first misses. Without GeO₂'s values, whose miss led us to change Ge's PAW file, the first group was 0.29 eV (26.6%) off, and the first misses. 49 more measured values have no calculated one. A measured peak's assignment to a bonding is itself often inferred, and some were measured on another shell, as Ga's and Ge's 3d. Of the shifts in the first two groups, Si's 36 were 0.20 eV (10.8%) off. As a test of the frozen core, HSE06's shifts between gas molecules were set against all-electron ΔSCF in PySCF: Si 2p was, on average over 5 shifts, 0.26 eV (12%) too large. Each value is one atom's, in one small model, and atoms of one bonding differ by a few tenths of an eV in a glass. The core is frozen but for the hole."], "members": [{"member": "interstitial H, 0.1 Å into the Si from interface 2: Si145, 3.4 Å from the defect's centre, with bonds to four O", "HSE06": -0.76, "r²SCAN": -0.73, "PBEsol": -0.66}, {"member": "interstitial H, 0.1 Å into the Si from interface 2: Si5, bonded to the added H, with bonds to three Si, one H and one O", "HSE06": -0.95, "r²SCAN": -0.92, "PBEsol": -0.84}, {"member": "interstitial H, 0.1 Å into the Si from interface 2: Si10, bonded to the added H, with bonds to three Si, one H and one O", "HSE06": -0.96, "r²SCAN": -0.92, "PBEsol": -0.84}, {"member": "interstitial H, 0.1 Å into the Si from interface 2: Si153, 3.4 Å from the defect's centre, with bonds to four O", "HSE06": -0.86, "PBEsol": -0.74}, {"member": "interstitial H, 4.5 Å into the Si from interface 2: Si32, bonded to the added H, with bonds to four Si and one H", "HSE06": -0.52, "r²SCAN": -0.51, "PBEsol": -0.46}, {"member": "interstitial H, 4.5 Å into the Si from interface 2: Si5, 4.4 Å from the defect's centre, with bonds to three Si and one O", "HSE06": -0.37, "r²SCAN": -0.36, "PBEsol": -0.32}, {"member": "interstitial H, 8.2 Å into the Si from interface 2: Si45, 2.6 Å from the defect's centre, with bonds to four Si", "HSE06": -0.56, "r²SCAN": -0.54, "PBEsol": -0.47}, {"member": "interstitial H, 8.2 Å into the Si from interface 2: Si48, bonded to the added H, with bonds to four Si and one H", "HSE06": -0.48, "r²SCAN": -0.48, "PBEsol": -0.43}, {"member": "interstitial H, 8.2 Å into the Si from interface 2: Si56, 2.5 Å from the defect's centre, with bonds to four Si", "HSE06": -0.38, "r²SCAN": -0.38, "PBEsol": -0.32}]}]}